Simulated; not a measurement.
{"property": "capture of carriers at a defect's level", "host": "diamond", "formula": "C", "space_group": "Fd-3m", "defect": "As on a site of C", "symbol": "As_C", "level": "(+1/0)", "series": ["Capture at the levels of As_C in diamond", "Capture at the (+1/0) level of As_C in diamond, alone and with a neighbouring defect", "Capture at the (+1/0) level of defects on a site of C in diamond", "Capture at the (+1/0) level of As on a group-IV site, in several hosts"], "method": "Every value is calculated by DFT, and not measured, in our plane-wave PAW DFT code. Each is under its method's name: the screened hybrid HSE06; DD-r²SCAN, which is r²SCAN with a share of 1/ε∞ = 0.173 of unscreened exact exchange; the middle-range hybrid HISS; or plain r²SCAN, whose gap is too narrow. The cell has 216 sites, on r²SCAN's lattice, with a shifted 2×2×2 k-mesh and smooth cutoffs centred on 390 eV (HSE06, DD-r²SCAN, HISS and r²SCAN). Each charge's start came from a search of many sites, shapes and spins in r²SCAN and HSE06, on an earlier build. HSE06 relaxed those starts. To find two states that a downhill path joins, one charge's structure is then given the other charge and relaxed. Each method relaxed both states at those spins, and followed each along the line through the minima, with closed shells kept unpolarised. Lower electronic states were searched for at both minima's structures, and not at the other points. The points take a looser SCF tolerance than the default, which moved a test's energy by under 0.2 meV. Where the carrier leaves its orbital on the defect, the difference of the two curves is extended as a straight line. Levels have Kumagai and Oba's correction (Phys. Rev. B 89, 195205), and count from that method's own band edges. Cross-sections follow Alkauskas, Yan and Van de Walle (Phys. Rev. B 90, 075202), on each method's anharmonic curves. All take HSE06's electron–phonon coupling with the bands within 26 meV of the edge, uncorrected for the cell's charge, and a point charge's Sommerfeld factor at HSE06's harmonic mean mass. That analysis is by our own code. There is no spin–orbit coupling, dispersion term, vibrational entropy or narrowing of the gap by vibrations.", "lab_check": {"result": "This kind missed most of the marks that were set before it was compared with measurements. Only its levels passed. The figures are HSE06's, mostly for Si, Ge and GaN, and no gate oxide or silicon nitride was checked.", "levels": "Passed in HSE06 and DD-r²SCAN, and missed in the other two. 55 of 57 were found, and missed by 0.13 eV on average (10% of the gap), and by up to 0.67. DD-r²SCAN's missed by 0.13, HISS's by 0.18 and r²SCAN's by 0.28. Differences within a host missed by 0.14 eV, which is 90% of their mean size, though those over 0.2 eV had the right sign in 93% of pairs. The only three in oxides (Ga₂O₃ and ZnO) were all about 0.4 eV too shallow (34 to 71% of their depth). HSE06's gaps of GaN and AlN are 8% too narrow, and the other hybrids' 5 to 16% too wide. Oxides' gaps may be further off.", "relaxation_energies": "Missed. 20 were too large by 0.17 eV on average (53% of the measured mean), as an offset and not a factor, and the other hybrids' were larger still. In GaN about 0.07 eV of that comes from how the measured ones are defined. Changes within a host were good to 28%, and those over 0.1 eV had the right sign in 96% of pairs. Ten phonon energies were 37% too low, largely as they leave out the ions beyond the cell.", "light": "Missed. All 16 energies were too low, by 0.45 eV on average (17%; DD-r²SCAN's missed by 12% and HISS's by 11%) and by up to 1.3 in ZnO, though changes over 0.2 eV within a host all had the right sign. Ten widths in GaN were within 11% on average, but their order was unreliable.", "cross_sections": "Missed badly. 30 of 44 got a value. The 16 that release under three times their relaxation energy were off by a median factor of 10, and by up to 10⁵. The other 14 were off by a median factor of about 6,000, and by up to 10¹⁰ or more, nearly all too low, as were all 7 at attractive centres.", "barriers": "Missed. The cross-sections' own had a value for only 11, which missed by 0.02 eV on average, or as much as their size. Of the 16 classical barriers on the curves, 8 were under 0.1 eV, and the rest were 0.12 to 2.3 eV. So a high barrier or a small cross-section here doesn't show that the real capture is slow."}, "known_error": "A random sample, of 69 levels of 25 defects, was repeated in HSE06 in a cell about twice as large, at one k-point. In gaps over 2 eV the levels moved by 0.3% of the gap on average, the relaxation energies by 1.5% of their mean and the barriers by 5% of theirs. In narrower gaps those were 1.3%, 7% and 27%, the last mostly in a few cases. Cross-sections typically moved under twofold, but at worst by over 10⁵ (in Ge). By the later, fuller set of those repeats, about one in nine distances between the minima, and one in seven Huang–Rhys factors, moved by 10% or more. Searching 26 crossings in all coordinates changed their barriers by about 20% of their mean, and lowered 5 by over 0.1 eV. In a small cell, VASP's HSE06 repeated 172 sums of the two relaxation energies to 0.3% of their mean in the wider gaps, and to 0.5% in the narrower. In one more it ended in another electronic state, and was 55% higher. A barrier that rests on an extended curve is rough. Searching 61 defects again, with three times the random moves, found a lower state at 7 of their 183 stable charges (4%).", "definitions": "Q is the mass-weighted distance along the straight line from the higher charge's minimum (x = 0) to the lower's (x = 1). A charge's relaxation energy is its energy at the other's structure above its own minimum. Its phonon energy is from the cell's curvature along Q about that minimum, and its Huang–Rhys factor counts the phonons in its relaxation. A barrier on the curves is the least classical energy at which the two states meet, with the carrier at its band's edge. Tunnelling or a crossing off the line can make a real activation energy far lower, and a repulsive centre's field adds to it. Marcus's is (released − λ)²/4λ, for the mean relaxation energy λ, where the two are within twofold. A capture is inverted if it releases more than the final charge's relaxation energy. Light's energies are vertical ones, between the level and that band's edge. They're given where they lie in the gap and both charges keep the carrier on the defect, and don't show that it glows. A width is at half height, for a Gaussian. It takes one vibration along the line for all those in the cell, and so is narrower than they would give wherever soft and stiff ones both take part. A cross-section is for direct capture by many phonons alone, into one final structure, and is the coefficient over √(3kT/m), with the density-of-states mass. It leaves out capture through excited or hydrogen-like states, other vibrations, Auger capture and light, so a real one can be far larger. The carrier is taken to be in its band, though many oxides trap holes by themselves. A host's atom between the sites, with an empty site beside it, has sometimes just swung aside by about 1 Å, with its bonds whole. A small v is a vacancy.", "notes_with_values_in_HSE06_unless_they_name_another_method": ["Some of these results are doubtful; see the notes after them."], "band_gap_eV": {"HSE06": 5.29, "DD-r²SCAN": 5.59, "HISS": 6.02, "r²SCAN": 4.36}, "level_above_valence_band_eV": {"HSE06": 5.11, "DD-r²SCAN": 5.25, "HISS": 5.78, "r²SCAN": 4.32}, "distance_between_the_minima_u½Å": {"HSE06": 0.65, "DD-r²SCAN": 0.7, "HISS": 0.89, "r²SCAN": 0.37}, "longest_move_of_an_atom_Å": {"HSE06": 0.07, "DD-r²SCAN": 0.07, "HISS": 0.09, "r²SCAN": 0.04}, "states": [{"charge": 1, "net_spin_μB": 0, "structure_in_HSE06": "One As lies on a 4-fold site of C, with 4 C at 1.77 Å.", "relaxation_energy_eV": {"HSE06": 0.15, "DD-r²SCAN": 0.17, "HISS": 0.26, "r²SCAN": 0.06}, "phonon_energy_meV": {"HSE06": 54, "DD-r²SCAN": 55, "HISS": 53, "r²SCAN": 63}, "Huang_Rhys_factor": {"HSE06": 2.7, "DD-r²SCAN": 3.2, "HISS": 4.9, "r²SCAN": 1.0}}, {"charge": 0, "net_spin_μB": 1, "structure_in_HSE06": "One As lies on a 4-fold site of C, with 4 C at 1.76 to 1.81 Å.", "relaxation_energy_eV": {"HSE06": 0.08, "DD-r²SCAN": 0.09, "HISS": 0.11, "r²SCAN": 0.04}, "phonon_energy_meV": {"HSE06": 39, "DD-r²SCAN": 38, "HISS": 37, "r²SCAN": 50}, "Huang_Rhys_factor": {"HSE06": 2.0, "DD-r²SCAN": 2.3, "HISS": 3.1, "r²SCAN": 0.76}}], "electron_capture": {"reaction": "As_C(+1) + e⁻ → As_C(0)", "centre": "attractive", "energy_released_eV": {"HSE06": 0.19, "DD-r²SCAN": 0.33, "HISS": 0.24, "r²SCAN": 0.03}, "barrier_rests_on_an_extended_curve_in": "HSE06, DD-r²SCAN, HISS and r²SCAN", "barrier_on_the_curves_eV": {"HSE06": 0.07, "DD-r²SCAN": "0.2 to 0.3, by where the extension begins", "HISS": 0.07, "r²SCAN": 0.0}, "Marcus's_barrier_eV": {"HSE06": 0.01, "r²SCAN": 0.0}, "emitted_light_eV": {"HSE06": 0.11, "DD-r²SCAN": 0.24, "HISS": 0.12}, "its_width_at_0_K_eV": {"DD-r²SCAN": 0.12}, "absorbed_light_that_frees_the_carrier_eV": {"HSE06": 0.33, "DD-r²SCAN": 0.51, "HISS": 0.5, "r²SCAN": 0.1}, "doubts_on_the_cross_section": "A value over 8.8e-14 cm² passes what s-wave scattering allows at 300 K, so it only shows that the capture is very fast.", "direct_multiphonon_cross_section_at_300_K_cm²": {"HSE06": 1.7e-13, "HISS": 2.5e-13, "r²SCAN": 8.8e-14}, "its_range_among_the_hybrids_in_decades": 0.2, "in_HSE06": {"coupling_eV_per_u½Å": 0.099, "coupling_taken_at": "As_C(0)", "Sommerfeld_factor_at_300_K": 17.0, "coefficient_at_300_K_cm³_per_s": 2.8e-06, "cross_section_cm²": {"150 K": 3e-13, "450 K": 1.3e-13}, "its_activation_energy_near_300_K_eV": -0.02}}, "hole_capture": {"reaction": "As_C(0) + h⁺ → As_C(+1)", "centre": "neutral", "energy_released_eV": {"HSE06": 5.11, "DD-r²SCAN": 5.25, "HISS": 5.78, "r²SCAN": 4.32}, "barrier_rests_on_an_extended_curve_in": "HSE06, DD-r²SCAN, HISS and r²SCAN", "barrier_on_the_curves_eV": {"HSE06": "over 2.5", "DD-r²SCAN": "over 2.5", "HISS": "over 2.5", "r²SCAN": "over 2.5"}, "Marcus's_barrier_eV": {"HSE06": "over 2.5", "r²SCAN": "over 2.5"}, "emitted_light_eV": {"HSE06": 4.96, "DD-r²SCAN": 5.08, "HISS": 5.52, "r²SCAN": 4.26}, "its_width_at_0_K_eV": {"HSE06": 0.24, "DD-r²SCAN": 0.27, "HISS": 0.33, "r²SCAN": 0.16}, "absorbed_light_that_frees_the_carrier_eV": {"HSE06": 5.18, "DD-r²SCAN": 5.34, "HISS": 5.9}, "doubts_on_the_cross_section": "In HSE06 the capture releases over three times its relaxation energy, where one vibration gives far too little, and other routes usually take over.", "direct_multiphonon_cross_section_at_300_K_cm²": {"HSE06": "under 1e-24", "DD-r²SCAN": "under 1e-24", "HISS": "under 1e-24", "r²SCAN": "under 1e-24"}, "in_HSE06": {"coupling_eV_per_u½Å": 0.025, "coupling_taken_at": "As_C(0)", "Sommerfeld_factor_at_300_K": 1.0}}, "agreement_between_methods": {"the_level_lies": {"in the gap's upper half": "HSE06, DD-r²SCAN, HISS and r²SCAN"}, "the_lower_barrier_on_the_curves_is": {"the electron's": "HSE06, HISS and r²SCAN"}, "the_electron's_capture_is": {"inverted": "HSE06, DD-r²SCAN and HISS", "not inverted": "r²SCAN"}, "the_hole's_capture_is": {"inverted": "HSE06, DD-r²SCAN, HISS and r²SCAN"}, "range_of_λ_among_the_hybrids_as_percent_of_its_mean": 53}, "atoms_in_HSE06": {"orbital_that_takes_the_carrier": "By Löwdin's projections at x = 0.5 and one k-point, which can make like atoms differ, it has 14% on As1 (mostly p) and 8% on C1 (mostly s), and 18% on the half of the atoms that is furthest from the defect.", "bonds_and_near_distances_that_change_most_Å_from_+1_to_0": ["C1–As1 1.765 → 1.810", "C4–C7 1.520 → 1.507", "C3–C8 1.520 → 1.507", "C5–C2 1.520 → 1.507", "C6–C4 1.520 → 1.507", "C9–C3 1.520 → 1.507"], "columns": "atom | place at x = 0, in Å from the defect's middle | move to x = 1, in Å | moments at x = 0 and 1, in μB", "nearest_atoms": ["As1 | 0.00 0.00 0.00 | -0.04 0.04 0.04 | 0.00 0.14", "C1 | 1.02 -1.02 -1.02 | -0.01 0.01 0.01 | 0.00 0.03", "C2 | -1.02 1.02 -1.02 | 0.00 0.00 -0.03 | 0.00 0.03", "C3 | 1.02 1.02 1.02 | 0.03 0.00 0.00 | 0.00 0.03", "C4 | -1.02 -1.02 1.02 | 0.00 -0.03 0.00 | 0.00 0.03", "C5 | -1.82 0.01 -1.82 | 0.00 0.01 -0.01 | 0.00 0.01", "C6 | -0.01 -1.82 1.82 | -0.01 -0.01 0.00 | 0.00 0.01", "C7 | -1.82 -1.82 0.01 | 0.00 -0.01 0.01 | 0.00 0.01", "C8 | 1.82 1.82 0.01 | 0.01 0.00 0.01 | 0.00 0.01", "C9 | 1.82 0.01 1.82 | 0.01 0.01 0.00 | 0.00 0.01"]}, "curves_in_HSE06": {"columns": "x | Q in u½Å | the cell's energy in eV above its own minimum, of As_C(+1) | of As_C(0). Brackets mark a point that the curve leaves out, as one charge's electrons are changing their state there or before it, and a dash one that wasn't obtained.", "points": ["-4.02 | -2.60 | 2.612 | –", "-2.99 | -1.93 | 1.410 | –", "-1.99 | -1.28 | 0.608 | –", "-0.98 | -0.63 | 0.143 | (0.174)", "0.00 | 0.00 | 0.000 | 0.078", "0.25 | 0.16 | 0.009 | 0.044", "0.50 | 0.32 | 0.037 | 0.019", "0.75 | 0.48 | 0.082 | 0.005", "1.00 | 0.65 | 0.145 | 0.000", "2.35 | 1.52 | 0.789 | 0.151", "3.65 | 2.36 | 1.862 | 0.640", "4.80 | 3.10 | (3.169) | 1.423", "5.97 | 3.85 | (4.850) | 2.614"]}, "host_crystal": {"primitive_cell_Å": ["0.0000 1.7799 -1.7799", "-1.7799 -1.7799 0.0000", "0.0000 1.7799 1.7799"], "supercell_matrix": [[-3, 0, 3], [-3, 0, -3], [-3, -6, -3]], "nearest_image_Å": 10.7, "means_over_directions_in_r²SCAN": {"optical_permittivity": 5.78, "static_permittivity": 5.78}, "masses_of_one_band_and_valley_in_HSE06": {"electron": {"density_of_states": 0.48, "harmonic_mean": 0.37}, "hole": {"density_of_states": 0.61, "harmonic_mean": 0.33}}}, "notes_on_the_results": {"notes_with_values_in_HSE06_unless_they_name_another_method": ["In r²SCAN the carrier changes its orbital on the defect between the minima. The curves keep to one orbital, so barriers beyond that change are less sure.", "In r²SCAN the carrier's orbital reaches across much of the cell, so its values may depend on the cell's size."]}, "run_times": ["HSE06 relaxation and search for lower electronic states in our DFT code, 3 runs (216 atoms): 21 to 28 s each on one H100.", "HSE06 in our DFT code: both charges' relaxations, the points of both curves, and the searches for lower electronic states (216 atoms): 197 s on one H100.", "HSE06 relaxation of the perfect supercell, and band edges in the primitive cell, in our DFT code (216 atoms): 9 s on one H200.", "HSE06 electron–phonon couplings with the band edges in our DFT code (216 atoms): 83 s on one H100.", "DD-r²SCAN in our DFT code: both charges' relaxations, the points of both curves, and the searches for lower electronic states (216 atoms): 246 s on one H100.", "DD-r²SCAN relaxation of the perfect supercell, and band edges in the primitive cell, in our DFT code (216 atoms): 15 s on one H200.", "HISS in our DFT code: both charges' relaxations, the points of both curves, and the searches for lower electronic states (216 atoms): 211 s on one H100.", "HISS relaxation of the perfect supercell, and band edges in the primitive cell, in our DFT code (216 atoms): 27 s on one H200.", "r²SCAN in our DFT code: both charges' relaxations, the points of both curves, and the searches for lower electronic states (216 atoms): 837 s on 32 vCPUs (AMD EPYC 9755).", "r²SCAN relaxation of the perfect supercell, and band edges in the primitive cell, in our DFT code (216 atoms): 27 s on 32 vCPUs (Intel Xeon)."]}